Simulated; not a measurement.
{"formula": "Mn2BrF3", "space_group": "P-3m1", "property": "Bader charges", "method": {"name": "r²SCAN+U+rVV10 (U = 1.7 eV on Mn), with Bader's analysis of the density", "program": "our DFT code", "known_error": "In our tests on over 100 crystals, our DFT code's and VASP's mean charges of an element differed by 0.01 e in the median, and by about 0.3 e at most, in perchlorates, where our DFT code's match a calculation with all the electrons."}, "notes": ["Sites are numbered by element in the order of the structure's list, and are given only where an element's atoms differ by 0.05 e or more.", "A Bader charge is not an oxidation state: in a salt it's usually smaller, and in an alloy it also counts how the atoms share the space.", "Our own script averages the atoms' charges, and gives any maximum of the density on a bond between two like atoms of a non-metal or metalloid to those atoms.", "The remaining notes are on the crystal's structure and ground state.", "In our tests on five chlorides and bromides, the gap in r²SCAN with a U was up to 1.5 eV too narrow. We have tested no fluoride, whose gap may be several eV too narrow.", "r²SCAN+U+rVV10 can choose the wrong magnetic order, or give one to a crystal that really has none."], "caution": "The crystal's structure or ground state is in some doubt; see the notes after the results.", "values": {"mean_charges_e": {"Mn": 1.58, "Br": -0.65, "F": -0.83}, "charges_of_unlike_sites_e": {"Mn1": 1.66, "Mn2": 1.55}, "mean_basin_volumes_Å3": {"Mn": 11.0, "Br": 35.5, "F": 15.1}}, "structure": {"cell": {"a": 6.771, "c": 5.404}, "sites": [["Mn", "1a", 0, 0, 0], ["Mn", "3e", 0.5, 0, 0], ["Br", "2d", "1/3", "2/3", 0.3348], ["F", "6i", 0.169, 0.831, 0.8392]], "relaxed_in": "r²SCAN+U+rVV10 (U = 1.7 eV on Mn)", "starting_structure": "a calculated one from the Alexandria database"}, "ground_state": {"method": "r²SCAN+U+rVV10", "program": "our DFT code", "energy_above_hull_meV_per_atom": 92, "magnetic_order": "ferromagnetic", "kind_of_order_is_decided_in_this_method": false}, "notes_on_the_results": {"notes": ["The basins leave out 4% of the cell, where the density is under 0.001 electrons per bohr³.", "The remaining notes are on the crystal's structure and ground state.", "The magnetic order is undecided, since the lowest states are too close to rank with confidence.", "The gap depends on the order: in r²SCAN+U+rVV10 and on the same k-points, another state, with opposed spins and no net moment, has a gap that is 0.35 eV wider."]}, "run_times": {"this_property": ["Our DFT code, r²SCAN+U+rVV10 single point with Bader charges (12 atoms, 288 k-points, spin-polarised): 31 s on 16 vCPUs (Intel Xeon)."]}}